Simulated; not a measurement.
{"formula": "LiBr·H2O", "space_group": "Cmcm", "property": "refractive index and optical absorption", "method": {"name": "r²SCAN by independent particles, moved to HSE06's gap, without excitons, local fields, phonons or spin–orbit coupling", "program": "dft", "known_error": "In our tests on 54 crystals with direct gaps over 1.2 eV, it missed the refractive index measured below the gap by 3% on average, while Abbe numbers were about a quarter too high, and absorption near the edge was often only half the measured."}, "notes": ["The remaining notes are on the crystal's structure and ground state.", "The gap in r²SCAN is typically 20 to 30% too narrow, by our tests."], "values": {"refractive_index_at_long_wavelengths": 1.69, "electronic_permittivity": 2.85, "refractive_index_at_589_nm": 1.71, "refractive_index_at_589_nm_by_polarisation": {"along a": 1.73, "along b": 1.7, "along c": 1.71}, "birefringence_at_long_wavelengths": 0.029, "birefringence_at_589_nm": 0.028, "abbe_number": 42, "onset_of_direct_absorption_at_1_per_μm_eV": 5.86, "onset_above_band_gap_eV": 0.13, "onset_of_direct_absorption_at_10_per_μm_eV": 6.52, "direct_absorption_at_589_nm_per_μm": 0, "efficiency_of_an_ideal_solar_cell_0.5_μm_thick_by_direct_absorption_percent": 0.0}, "structure": {"cell": {"a": 8.062, "b": 7.97, "c": 7.898}, "sites": [["Li", "4a", 0, 0, 0], ["Li", "4c", 0, 0.3068, 0.25], ["O", "8f", 0, 0.2573, -0.0013], ["H", "16h", 0.0946, 0.3056, 0.5614], ["Br", "8g", 0.2432, 0.0258, 0.25]], "relaxed_in": "r²SCAN", "starting_structure": "a measured one from the Crystallography Open Database"}, "ground_state": {"method": "r²SCAN", "program": "dft", "energy_above_hull_meV_per_atom": 0, "magnetic_order": "none"}, "notes_on_the_results": {"notes": ["Every transition is moved up by 0.60 eV, which makes the least direct gap 5.74 eV, as in HSE06. That is also its band gap, to within 0.02 eV.", "The transition across r²SCAN's least direct gap, at Γ, is forbidden or nearly so: its Kane energy 2|p|²/m is under 0.01 eV. The first transition at that point whose mean Kane energy is 1 eV or more lies 0.11 eV higher.", "Some polarisation reaches 1 per μm at 5.83 eV, and at 6.18 eV all of them do, a spread of 0.35 eV. By axis, it is first reached at 6.18 eV along a, 5.83 eV along b and 5.88 eV along c.", "Up to 13 eV, the mean ε₂, smoothed, has peaks of 4.7 at 9.6 eV and 4.9 at 10.8 eV.", "The onsets share the error of HSE06's gap. In our tests on crystals other than halides to which it gave 4 to 6 eV, HSE06 missed 14 measured band gaps by 0.4 eV on average, nearly always too narrow, and 28 edges of absorption by as much, either way."]}, "run_times": {"this_property": ["HSE06 single point with band energies (20 atoms, 32 k-points, bands at 1 k-point): 10 s on 16 vCPUs (AMD EPYC).", "r²SCAN single point with independent-particle optics, 2 runs (20 atoms, 72 k-points): 10 s (1 k-point for the optics, 37 empty bands) and 1.9 min (57 empty bands) on 4 vCPUs (AMD EPYC).", "Together these used 11 vCPU-minutes."]}}